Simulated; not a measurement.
{"formula": "Nb9WO25", "space_group": "C2", "property": "surface energy and work function", "of": {"face": "(0 0 1)", "terminations": ["half a plane of O, with Nb at 0.55 Å, O at 1.12 Å, half a plane of O at 1.42 Å and Nb at 1.93 Å beneath it as cut", "half a plane of O, with half a plane of O at 1.29 Å and W at 1.48 Å beneath it as cut"]}, "method": {"name": "r²SCAN+U (U = 3 eV on W) on a slab", "program": "dft", "known_error": "In our r²SCAN tests on four faces of Fe and Ni, work functions were 0.25 to 1.0 eV too low, and Fe's mean surface energy matched measurement; other magnets' are untested. No slab in those tests had a U."}, "notes": ["The slab was started in the crystal's magnetic order, and no other was tried at the face.", "The surface stress is rough: in our test on one face of a metal, it went from 0.8 to 1.9 N/m with the mesh and the thickness.", "The cut isn't flat, but goes round some atoms.", "The cut breaks 14.0 Nb–O (2.16 to 2.30 Å) bonds per nm², for the two new faces together.", "The slab's two sides differ, so its energy and stress are their means, and any pair of numbers is in the order of the terminations.", "With a U, the d or f electrons at a face may have several states, and no other was sought.", "The slab is bare and stoichiometric. A learned potential (PET-OMat) chose its cut and starting positions, from which r²SCAN+U relaxed it, with its middle held. A reconstruction may have been missed, and no other thickness was tried.", "The values leave out spin–orbit coupling.", "The remaining notes are on the crystal's structure and ground state.", "r²SCAN+U can choose the wrong magnetic order, or give one to a crystal that really has none."], "caution": "The crystal's structure or ground state is in some doubt; see the notes after the results.", "structure": {"cell": {"a": 22.495, "b": 3.821, "c": 15.907, "beta": 135}, "sites": [["Nb", "2a", 0, 0, 0], ["Nb", "4c", 0.0968, 0.9741, 0.3178], ["Nb", "4c", 0.1243, 0.9631, 0.8076], ["Nb", "4c", 0.1833, 0.4779, 0.559], ["Nb", "4c", 0.2209, 0.9673, 0.1242], ["W", "2b", 0, 0.2204, 0.5], ["O", "2a", 0, 0.4793, 0], ["O", "4c", 0.0157, 0.97, 0.7371], ["O", "4c", 0.0498, 0.9763, 0.1672], ["O", "4c", 0.0573, 0.4738, 0.4832], ["O", "4c", 0.0741, 0.9672, 0.6314], ["O", "4c", 0.1111, 0.4737, 0.3633], ["O", "4c", 0.1173, 0.9721, 0.0675], ["O", "4c", 0.1486, 0.4666, 0.8076], ["O", "4c", 0.159, 0.9744, 0.5104], ["O", "4c", 0.1769, 0.9675, 0.9639], ["O", "4c", 0.213, 0.973, 0.3899], ["O", "4c", 0.2214, 0.4705, 0.7057], ["O", "4c", 0.2479, 0.9675, 0.859]], "relaxed_in": "r²SCAN+U (U = 3 eV on W)", "starting_structure": "a guess, made by putting other elements into another crystal's structure, and relaxing or resizing it with learned potentials", "slab": {"atoms": 35, "thickness_A": 11.2, "surface_cell": {"a": 3.82, "b": 11.41, "gamma": 99.6}}}, "values": {"mean_surface_energy_J_per_m2": 1.11, "work_function_eV": [3.32, 7.27], "mean_tensile_surface_stress_averaged_over_directions_N_per_m": 2.0, "outer_atoms_move_out_from_slab_middle_A": [{"O": -0.01}, {"O": -0.15}]}, "ground_state": {"method": "r²SCAN+U", "program": "dft", "energy_above_hull_meV_per_atom": 0, "magnetic_order": "ferromagnetic", "kind_of_order_is_decided_in_this_method": false}, "notes_on_the_results": {"notes": ["Another cut of this face gives 1.16 J/m², as the mean of its two sides.", "The remaining notes are on the crystal's structure and ground state.", "The lowest calculated mixture of competing phases rests on the fitted energy of W, with which that metal's compounds are usually off by 0.1 eV for each of its atoms, and seldom by over 0.3. Alloys and other metal-rich compounds of W are left out in r²SCAN+U, and one of them might lower the mixture.", "The ground state's Fermi level lies about 0.2 eV above a gap of about 2.7 eV, with 1 electron between them for every 35 atoms. A functional without exact exchange, or a high symmetry, can spread out a carrier that the real crystal traps.", "The crystal comes out as a metal with its U, which suits insulators: a U favours moments, and an order of charges or orbitals that would open a gap can be missed."]}, "run_times": {"this_property": ["The learned potential PET-OMat, first guess at the structure, which DFT may not use (35 atoms): 12 s on 4 vCPUs (AMD EPYC).", "The learned potential PET-OMat, screening and relaxations of candidate slabs, 5 runs: from 2.3 min (at most 96 atoms, 1 face) to 10 min (at most 174 atoms, 9 faces) on 16 vCPUs, summing to 29 min.", "r²SCAN+U relaxation in a fixed cell, 6 runs (spin-polarised, cell with vacuum): from 3.5 min (35 atoms, 40 k-points, 8 steps) to 6.6 min (70 atoms, 30 k-points, 9 steps) on 16 vCPUs (AMD EPYC), summing to 31 min.", "r²SCAN+U single point, 9 runs (spin-polarised): from 3.4 min (35 atoms, 75 k-points, cell with vacuum) to 8.7 min (35 atoms, 450 k-points) on 16 vCPUs (AMD EPYC), summing to 53 min.", "Together these used 30 vCPU-hours.", "These runs were for 6 cuts of its faces together."]}}